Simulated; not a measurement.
{"formula": "SrCa14Mg", "space_group": "P4/mmm", "property": "optical response and colour of a metal", "method": {"name": "r²SCAN", "program": "dft", "known_error": "In our tests on 21 metals, its reflectance near 633 nm missed the measured one by 4 percentage points in the median, but by 19 to 28 in copper, TiN and AuAl₂, and in an earlier test by 38 in VN."}, "notes": ["The spectrum is that of independent particles, without local fields or spin–orbit coupling. The free electrons' damping isn't calculated, but taken as 0.1 eV. The transitions between bands are smeared by 0.1 eV, and their lifetimes, which would smooth peaks and dips, are left out.", "A reflectance is a flat surface's at normal incidence, and the colour is that of its mirror reflection in daylight. They and ε are means over polarisations. The film is free-standing and has that mean ε, and the sunlight is AM1.5G. The sphere is far smaller than the wavelength, and a value for a range is a mean over photon energy.", "The lowest plasmon is taken as the first energy at which ε₁ rises through zero with an ε₂ under 2, or under 5 if that zero is sharp. The strongest peak of energy loss can lie far higher."], "values": {"unscreened_plasma_energy_of_free_electrons_eV": 3.11, "polarisation_of_plasmon_and_onset": "none, as they are those of the mean ε", "lowest_plasmon_eV": 4.25, "interband_onset_eV": null, "width_of_clear_window_above_plasmon_eV": 0.0, "reflectance_percent": {"450 nm": 69, "550 nm": 79, "633 nm": 80, "650 nm": 80}, "permittivity_at_633_nm": {"ε1": -9.7, "ε2": 4.1}, "interband_ε2": {"0.5 eV": 42, "0.75 eV": 21, "1 eV": 20, "1.25 eV": 16, "1.5 eV": 9.5, "2 eV": 3.7, "3 eV": 1.7, "5 eV": 2.7}, "plasmonic_quality_−ε1/ε2_at_633_nm": 2.3, "colour_CIELAB": {"L*": 91, "a*": -2, "b*": 7, "C*": 8}, "sunlight_absorbed_by_an_opaque_piece_percent": 23, "daylight_through_a_10_nm_film_percent": 64, "width_of_hyperbolic_range_eV": 0.0, "absorption_of_a_small_sphere_in_water_um2_per_um3": {"400 to 700 nm": 82, "700 to 1350 nm": 5.2}, "mean_interband_ε2_from_800_to_2500_nm": 19}, "structure": {"cell": {"a": 7.897, "c": 10.873}, "sites": [["Sr", "1a", 0, 0, 0], ["Ca", "1b", 0, 0, 0.5], ["Ca", "1d", 0.5, 0.5, 0.5], ["Ca", "2e", 0, 0.5, 0.5], ["Ca", "2f", 0, 0.5, 0], ["Ca", "8r", 0.2576, 0.2576, 0.2456], ["Mg", "1c", 0.5, 0.5, 0]], "relaxed_in": "r²SCAN", "starting_structure": "a calculated one from the Alexandria database"}, "ground_state": {"method": "r²SCAN", "program": "dft", "energy_above_hull_meV_per_atom": 32, "magnetic_order": "none"}, "notes_on_the_results": {"notes": ["With the transitions between bands, the lowest plasmon lies at 4.25 eV, where the mean ε₁ rises through zero and ε₂, with the free electrons' part, is 1.4. By axis, the lowest plasmons are: 4.24 eV across c and 4.26 eV along c.", "Up to 8 eV, the mean ε₂ of the transitions between bands has a local peak of 3.0 at 5.2 eV. It is already over 1 at 0.3 eV, the lowest energy that is looked at, so no onset is given. It is over 1 at the plasmon, so no clear window, in which it would stay under 1, opens there.", "At 633 nm, depending on the polarisation, it reflects 81% across c and 78% along c, a contrast of 2 points by the unrounded values.", "Between 0.5 and 5 eV, a small sphere of it in water absorbs with its most prominent peak at 2.77 eV, where its cross-section for each volume is 173 μm² per μm³ and ε is −3.6 + 1.7i for the polarisation that absorbs most. The sphere's plasmon needs ε₁ near −3.5 and a small ε₂."]}, "run_times": {"this_property": ["r²SCAN single point with independent-particle optics (16 atoms, 96 k-points, 48-point k-mesh for the optics, 333 bands, k·p interpolation between the k-points): 3.9 min on 4 vCPUs (AMD EPYC)."]}}